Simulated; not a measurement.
{"formula": "C11H13BrO", "space_group": "P2_1", "property": "relaxed structure and formation energy", "method": {"name": "r²SCAN+rVV10", "program": "dft", "known_error": "On molecular and organic crystals with hydrogen in our tests, none with a Hubbard U, it put 14 formation energies 0.1 eV per atom below their measured enthalpies, and made volumes 5% too small, on average. Its competing phases and elements may have used any of our builds. Put on one zero, their energies agreed within 0.13 meV per atom in nine of ten, but about one magnetic run in fifty ended in another state."}, "notes": ["The hull is built from a list of measured and predicted phases of these elements, in the same method. Most of those were relaxed by a learned potential and then loosely by DFT, which in a few left the potential's cell as it was.", "The formation energy leaves out zero-point energy, which matters with so much hydrogen.", "The cohesive energy is relative to free atoms, and not to free molecules.", "An organic compound can lie far above the hull and still keep, since its bonds change only over high barriers.", "The groups are judged by their atoms' distances, and leave out bonds to metals.", "A label such as C1 counts that element's sites, in the structure's order.", "The formation energy is relative to graphite, H₂ molecules, O₂ molecules and solid Br₂.", "Our list of phases has no other structure of this formula, so none was compared.", "In a crystal of molecules, the gap in r²SCAN+rVV10 was typically 35 to 45% narrower than by G₀W₀ in our tests."], "values": {"formation_energy_eV_per_atom": -0.115, "energy_above_hull_meV_per_atom": 168, "cohesive_energy_eV_per_atom": 4.71, "band_gap_eV": 4.04, "gap_is_direct": false, "least_direct_gap_eV": 4.2, "density_g_per_cm3": 1.6, "volume_Å3_per_atom": 9.61, "magnetic_order": "none", "covalent_groups_of_non_metals_per_formula_unit": {"C11H13BrO": 1}, "dimensions_of_bonding": 0, "is_polar": true, "nearest_neighbours_Å": {"H–O": 0.98, "C–H": 1.08, "C–C": 1.33, "C–Br": 1.91}, "neighbours": {"C1": "3 C (1 at 1.39, 1 at 1.40 and 1 at 1.51 Å)", "C2, C4, C5 and C8": "1 H at 1.08 to 1.09 Å and 2 C at 1.39 to 1.40 Å (C–C–C 118 to 121°)", "C3": "1 H at 1.09 Å, 1 O at 1.43 Å and 2 C at 1.51 and 1.54 Å", "C6": "2 H at 1.09 and 1.10 Å (108° apart) and 2 C at 1.50 and 1.54 Å (C–C–C 113°)", "C7": "2 C at 1.39 Å (122° apart) and 1 Br at 1.91 Å", "C9": "3 C (1 at 1.33 and 2 at 1.50 Å)", "C10": "2 H at 1.09 Å (118° apart) and 1 C at 1.33 Å", "C11": "3 H at 1.09 Å and 1 C at 1.50 Å", "H1": "1 O at 0.98 Å, facing 1 O at 1.79 Å (O–H···O 177°)", "H2, H3, H4, H5, H6, H7, H8, H9, H10, H11, H12 and H13": "1 C at 1.08 to 1.10 Å", "O": "1 H at 0.98 Å and 1 C at 1.43 Å", "Br": "1 C at 1.91 Å"}, "lowest_mixture_of_other_formulas": [{"formula": "CH4", "space_group": "I-43m", "share_of_atoms": 0.481, "formation_energy_eV_per_atom": -0.258, "structure_is_from": "the Materials Project"}, {"formula": "C", "share_of_atoms": 0.327}, {"formula": "(H3O)Br", "space_group": "R3m", "share_of_atoms": 0.192, "formation_energy_eV_per_atom": -0.827, "structure_is_from": "the Materials Project"}], "energy_above_that_mixture_meV_per_atom": 168}, "structure": {"cell": {"a": 9.036, "b": 5.007, "c": 11.499, "beta": 106.26}, "sites": [["C", "2a", 0.0321, 0, 0.2568], ["C", "2a", 0.0385, 0.1307, 0.1515], ["C", "2a", 0.0865, 0.5823, 0.6802], ["C", "2a", 0.1338, 0.7897, 0.3004], ["C", "2a", 0.1407, 0.0511, 0.0876], ["C", "2a", 0.217, 0.3754, 0.7008], ["C", "2a", 0.2365, 0.8354, 0.1308], ["C", "2a", 0.2364, 0.7062, 0.2375], ["C", "2a", 0.3445, 0.4568, 0.6479], ["C", "2a", 0.3678, 0.3332, 0.5518], ["C", "2a", 0.4429, 0.6851, 0.7085], ["H", "2a", 0.0059, 0.45, 0.5131], ["H", "2a", 0.037, 0.7991, 0.8812], ["H", "2a", 0.1347, 0.7747, 0.7174], ["H", "2a", 0.1352, 0.6891, 0.3844], ["H", "2a", 0.1455, 0.1575, 0.0066], ["H", "2a", 0.1661, 0.1865, 0.6611], ["H", "2a", 0.2632, 0.3447, 0.7987], ["H", "2a", 0.2939, 0.1713, 0.5067], ["H", "2a", 0.3146, 0.5425, 0.2711], ["H", "2a", 0.3804, 0.8748, 0.6918], ["H", "2a", 0.4617, 0.3925, 0.5157], ["H", "2a", 0.4813, 0.6587, 0.8068], ["H", "2a", 0.4557, 0.2039, 0.3246], ["O", "2a", 0.0193, 0.6246, 0.5536], ["Br", "2a", 0.3717, 0.7098, 0.042]], "relaxed_in": "r²SCAN+rVV10", "before_relaxation": {"source": "a measured one from the Crystallography Open Database", "space_group": "P2_1", "cell": {"a": 9.241, "b": 5.106, "c": 11.642, "beta": 105.33}, "sites": [["C", "2a", 0.0357, 0, 0.2579], ["C", "2a", 0.0402, 0.1266, 0.1537], ["C", "2a", 0.079, 0.5804, 0.6771], ["C", "2a", 0.136, 0.795, 0.2987], ["C", "2a", 0.1406, 0.0489, 0.0895], ["C", "2a", 0.2122, 0.39, 0.7026], ["C", "2a", 0.2351, 0.8424, 0.1306], ["C", "2a", 0.2358, 0.7137, 0.2353], ["C", "2a", 0.3371, 0.475, 0.6493], ["C", "2a", 0.3613, 0.3577, 0.555], ["C", "2a", 0.4306, 0.7037, 0.709], ["H", "2a", 0.0037, 0.4544, 0.5203], ["H", "2a", 0.0262, 0.7686, 0.8744], ["H", "2a", 0.1184, 0.7566, 0.7077], ["H", "2a", 0.1359, 0.7095, 0.3712], ["H", "2a", 0.1435, 0.1375, 0.0184], ["H", "2a", 0.1759, 0.2154, 0.6706], ["H", "2a", 0.2529, 0.3725, 0.7899], ["H", "2a", 0.3003, 0.2141, 0.5196], ["H", "2a", 0.3031, 0.5729, 0.2633], ["H", "2a", 0.3678, 0.861, 0.6997], ["H", "2a", 0.4396, 0.417, 0.5226], ["H", "2a", 0.4717, 0.6658, 0.7939], ["H", "2a", 0.4869, 0.233, 0.3279], ["O", "2a", 0.0137, 0.604, 0.5515], ["Br", "2a", 0.37, 0.7268, 0.0423]]}}, "measured": ["Measured at 153 K: a = 9.241 Å, b = 5.106 Å, c = 11.642 Å and β = 105.33° (Chem.Commun., 2011; COD 7106831). The relaxed volume is 5.7% smaller. In the measured cell, the relaxed fractional coordinates put every atom but H within 0.15 Å of its measured place, and every H within 0.31 Å. A measured place of H is often rough, above all where it was found with X-rays, which hardly see H and put it too near the atom that it is bonded to."], "notes_on_the_results": {"notes": ["DFT reaches this structure both by itself and after a learned potential has taken the relaxation's first steps. No distortion of lower symmetry was looked for, except any that an order of spins or orbitals brings, so the crystal may be unstable against one.", "Its volume ends 6% smaller than in the measured structure from which it began. The calculation leaves out thermal and zero-point expansion.", "The strongest bonds, judged by their lengths, form separate C₁₁H₁₃OBr groups, and the shortest contact between those is H–O at 1.79 Å. Between atoms other than H it is O–O at 2.77 Å.", "No moments survive from a start with parallel spins.", "The band gap is indirect, from a point near k = (0, 0.44, 0.39) to the zone-boundary point k = (0, 0, 0.5). The least direct gap lies at the zone-boundary point k = (0, 0, 0.5). Here k is in the reciprocal axes of the conventional cell."]}, "run_times": {"relaxation_and_ground_state": ["The learned potential PET-MAD, first guess at the structure, which DFT may not use (52 atoms): 27 s on 4 vCPUs (Intel Xeon).", "r²SCAN+rVV10 single point, 2 runs (52 atoms, 18 k-points, spin-polarised): 14 to 16 s each on 16 vCPUs (AMD EPYC).", "r²SCAN+rVV10 relaxation, 3 runs (52 atoms): from 22 s (12 k-points, 11 steps) to 34 s (18 k-points, 14 steps) on 16 vCPUs (AMD EPYC), summing to 78 s.", "r²SCAN+rVV10 single point with band energies, 3 runs (52 atoms, 18 k-points): from 13 s (bands at 8 k-points) to 34 s (bands at 72 k-points) on 16 vCPUs, summing to 64 s.", "Together these used 48 vCPU-minutes."]}}